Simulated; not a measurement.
{"material": "amorphous SiO₂/largely crystalline HfO₂ with an oxide layer of Ac", "family": "dipole layers between amorphous silica and largely crystalline hafnia", "design": {"dopant": "Ac", "codopant": null, "share": 50}, "added_cations_1e14_per_cm2": {"Ac": 7.26}, "method": "Learned potentials made this structure. NEP89 quenched the two films, and PET-MAD relaxed them, and then, with every mass set to 25 u, melted the middle of the stack at 5000 K, held it at 3200 K for 4.5 ps, cooled it to 1400 K in 9 ps and then to 100 K, and relaxed it. r²SCAN at 500 eV (PAW, Γ point, dipole correction) then relaxed it for up to 12 steps, towards 0.12 eV/Å. Atoms tagged 0 stayed where the potentials put them, and those tagged 2 moved as one body. The undoped stacks' and crystalline oxides' values were calculated beforehand in the DFT code, with the same PAW files. A threshold shift is the vacuum step of a blank, which is the same stack with a layer of HfO₂, less this stack's.", "check_against_measurements": "This method missed its check: for six elements, differences between mean shifts were 0.32 V off, where 0.25 was allowed and predicting no change gives 0.44. That supports a large change's direction, and not its size. The other quantities are unchecked. No measured shift was compared for Ac.", "limits": "There is no silicon channel, gate metal or fixed charge, and the layer was put at the interface by hand. The potentials have no explicit long-range electrostatics. PET-MAD's energies favour large dipoles more than r²SCAN's do, so it probably exaggerates differences between layers. The slab's free faces can set its gap. The melt's height is fixed by an assumed volume for each oxide, which the added thickness mostly repeats.", "note": "This is one small glass. Its step scatters from glass to glass by 0.6 to 1.2 V, depending on the layer, so only the mean of many is a prediction. A state's shares are as the DFT code divides it among the atoms, and another division would give other shares.", "zero_of_the_shifts": "The blank only adds HfO₂ to HfO₂, which should shift nothing, yet its vacuum step lies 0.26 ± 0.05 V from that of the stack with no layer, for an unknown cause. So the zero of these shifts is unsure by about that much, and those from the blank were mostly more negative than the measured ones.", "threshold_shift_of_all_cells_V": {"mean": -0.705, "standard_error": 0.076, "cells": 128, "mean_from_the_stack_with_no_layer": -0.44}, "r2SCAN": {"vacuum_step_hafnia_less_silica_eV": -1.035, "slab_gap_eV": 3.752, "highest_filled_state_shares": {"O": 0.94, "Si": 0.01, "Hf": 0.03, "Ac": 0.02}, "lowest_empty_state_shares": {"O": 0.51, "Si": 0.0, "Hf": 0.47, "Ac": 0.02}, "threshold_shift_V": 0.581, "largest_force_left_eV_per_angstrom": 0.638, "dopants": {"Ac": {"effective_coordination_number": 6.25, "oxygen_bond_angstrom": 2.57, "share_of_its_oxygens_on_Si": 0.53, "share_of_its_oxygens_on_Hf": 0.5}}, "Si_O_Si_bridges": 41, "oxygens_on_one_Si": 14, "O_O_bonds": 0}, "structure_from_the_learned_potentials": {"cell_angstrom": [10.5, 10.5, 30.0], "elements": "O O Si Si Si O O O Si O O Si O O Si O Si O Si Si O O O O O Si O Si O O O O Si O Si Si O O Si O O O O Si O O O O O O Si O O Si O O O O O O Si O Si O Si Si O O O Si Si O O O O O O O Hf O O Hf O Hf O Hf Hf O Hf O Hf Hf O O Hf O O O Hf O O O O O O Hf O O Hf O O Hf O O Hf O Hf O Hf O Hf Hf Hf O Hf O Hf O O O Hf O O O O O O O O O Hf O O Hf O O O Ac O Ac O Ac O Ac Ac Ac O Ac Ac O O O O O", "tags": "11100011100110011011101000011110000000100010011110101111001111101011100022111121112122111221121122212221122111211111211112212211121212112211111211111111111111111111", "positions_angstrom": [[4.299, 9.022, 12.734], [9.322, 10.118, 11.054], [1.248, 6.667, 11.181], [5.177, 0.056, 6.897], [10.236, 8.836, 7.283], [8.065, 0.122, 8.596], [4.584, 6.457, 13.698], [1.378, 10.46, 10.692], [5.541, 10.157, 12.646], [1.141, 4.42, 7.676], [4.697, 5.555, 5.716], [0.272, 9.628, 11.661], [3.644, 8.26, 16.56], [2.021, 5.082, 5.312], [1.091, 3.98, 6.11], [2.741, 6.92, 11.836], [7.301, 8.96, 14.585], [6.965, 6.523, 6.86], [9.437, 0.074, 9.496], [6.108, 4.388, 9.612], [1.283, 6.435, 9.515], [5.476, 10.496, 8.46], [8.13, 6.756, 9.29], [4.266, 1.364, 6.498], [8.49, 2.088, 6.867], [3.159, 6.142, 5.842], [2.283, 10.496, 5.526], [5.208, 9.682, 9.809], [0.539, 5.3, 11.686], [10.049, 1.575, 9.456], [6.054, 5.761, 10.532], [9.384, 10.019, 6.487], [2.674, 8.983, 6.04], [4.204, 9.258, 6.618], [2.622, 1.268, 6.51], [8.585, 3.684, 6.524], [8.774, 4.814, 7.704], [2.877, 6.382, 7.429], [2.488, 0.442, 9.599], [6.706, 0.15, 6.291], [2.934, 7.616, 5.158], [1.292, 8.655, 6.872], [3.02, 1.822, 10.31], [8.154, 0.487, 7.018], [1.854, 2.555, 5.932], [3.553, 9.7, 9.738], [3.756, 3.099, 14.752], [6.905, 9.449, 13.106], [7.537, 3.718, 9.791], [9.471, 7.399, 7.09], [3.447, 3.383, 10.552], [7.084, 4.106, 5.933], [6.049, 8.282, 10.016], [2.511, 8.881, 15.576], [5.647, 0.065, 11.074], [9.799, 6.37, 14.057], [10.009, 3.853, 5.677], [5.543, 4.683, 8.08], [2.558, 10.451, 15.192], [0.426, 8.031, 11.437], [7.051, 7.067, 10.504], [5.064, 3.427, 10.404], [3.576, 7.565, 13.116], [2.164, 1.002, 8.07], [8.334, 6.389, 13.353], [2.068, 5.464, 8.493], [0.537, 10.126, 13.139], [2.873, 4.409, 9.441], [5.171, 1.0, 13.401], [8.352, 6.4, 7.722], [6.032, 5.204, 6.606], [10.206, 9.215, 8.864], [9.187, 3.34, 23.197], [1.682, 10.2, 22.578], [9.578, 1.807, 21.132], [8.268, 5.415, 17.384], [9.721, 3.544, 19.204], [4.075, 1.588, 17.673], [3.124, 8.601, 23.027], [1.085, 8.81, 16.42], [7.334, 3.303, 18.59], [7.969, 8.614, 19.404], [9.766, 8.684, 24.842], [5.63, 3.681, 21.762], [1.712, 1.606, 24.503], [2.893, 1.564, 22.84], [8.486, 1.724, 19.234], [4.755, 5.664, 21.951], [7.978, 3.527, 16.56], [3.941, 3.382, 22.993], [8.499, 1.421, 22.992], [0.469, 0.129, 20.817], [0.782, 8.708, 20.6], [6.623, 4.757, 23.738], [5.649, 10.396, 21.912], [6.261, 9.049, 20.46], [9.578, 7.034, 22.956], [7.025, 7.747, 24.768], [5.749, 6.621, 23.817], [4.175, 0.755, 20.865], [9.692, 10.176, 22.702], [1.317, 3.556, 22.704], [1.793, 8.652, 24.657], [6.648, 1.849, 21.993], [6.147, 9.23, 15.7], [0.438, 6.927, 24.417], [1.536, 6.816, 22.718], [1.81, 1.846, 21.126], [2.575, 5.252, 18.345], [1.98, 5.203, 20.806], [1.705, 5.031, 24.726], [3.306, 1.918, 19.437], [6.294, 4.381, 15.689], [8.511, 9.9, 15.165], [8.287, 5.087, 19.486], [1.26, 6.792, 18.821], [8.532, 5.244, 22.958], [4.09, 6.723, 18.956], [0.677, 3.542, 20.651], [0.942, 2.314, 13.848], [0.564, 6.772, 20.768], [2.836, 5.177, 23.018], [0.324, 3.389, 24.398], [8.935, 1.369, 17.293], [8.195, 8.544, 23.363], [9.708, 1.424, 24.685], [5.197, 7.2, 20.674], [9.834, 5.113, 21.205], [7.37, 4.5, 21.179], [7.192, 10.337, 23.361], [7.23, 0.122, 16.834], [9.728, 5.215, 24.738], [7.993, 8.619, 17.489], [5.209, 8.392, 22.58], [7.242, 6.986, 22.292], [9.207, 10.183, 19.799], [3.754, 6.767, 24.078], [4.12, 0.025, 23.265], [3.347, 8.154, 21.038], [6.966, 0.418, 18.753], [4.778, 2.947, 16.386], [1.616, 0.45, 19.146], [4.566, 3.337, 20.183], [0.5, 10.274, 24.291], [6.585, 1.894, 16.123], [9.27, 7.03, 19.608], [7.917, 7.148, 11.878], [10.081, 6.934, 16.692], [6.725, 6.692, 19.325], [2.631, 8.841, 18.756], [3.115, 3.668, 12.082], [9.772, 3.749, 10.13], [1.948, 3.425, 18.977], [5.441, 4.271, 13.246], [5.67, 6.662, 16.843], [0.057, 0.728, 15.357], [9.63, 3.479, 15.544], [1.052, 4.534, 14.263], [2.789, 1.148, 13.085], [1.518, 5.406, 16.621], [2.436, 7.928, 14.233], [7.736, 4.92, 13.149], [4.196, 4.65, 17.286], [7.534, 7.337, 14.526]]}, "structure_after_r2SCAN": {"cell_angstrom": [10.5, 10.5, 30.0], "elements": "O O Si Si Si O O O Si O O Si O O Si O Si O Si Si O O O O O Si O Si O O O O Si O Si Si O O Si O O O O Si O O O O O O Si O O Si O O O O O O Si O Si O Si Si O O O Si Si O O O O O O O Hf O O Hf O Hf O Hf Hf O Hf O Hf Hf O O Hf O O O Hf O O O O O O Hf O O Hf O O Hf O O Hf O Hf O Hf O Hf Hf Hf O Hf O Hf O O O Hf O O O O O O O O O Hf O O Hf O O O Ac O Ac O Ac O Ac Ac Ac O Ac Ac O O O O O", "tags": "11100011100110011011101000011110000000100010011110101111001111101011100022111121112122111221121122212221122111211111211112212211121212112211111211111111111111111111", "positions_angstrom": [[3.953, 9.284, 12.638], [9.19, 10.127, 10.997], [1.138, 6.727, 11.175], [5.177, 0.056, 6.897], [10.236, 8.836, 7.283], [8.065, 0.122, 8.596], [4.195, 6.832, 13.914], [1.329, 10.448, 10.788], [5.151, 10.453, 12.524], [1.141, 4.42, 7.676], [4.697, 5.555, 5.716], [0.104, 9.658, 11.669], [2.954, 8.727, 16.517], [2.021, 5.082, 5.312], [1.091, 3.98, 6.11], [2.599, 7.032, 11.888], [6.738, 9.203, 14.45], [6.965, 6.523, 6.86], [9.432, 0.074, 9.456], [6.076, 4.384, 9.63], [1.346, 6.449, 9.556], [5.476, 10.496, 8.46], [8.008, 6.86, 9.251], [4.266, 1.364, 6.498], [8.49, 2.088, 6.867], [3.159, 6.142, 5.842], [2.283, 10.496, 5.526], [5.052, 9.711, 9.773], [0.391, 5.428, 11.761], [10.116, 1.526, 9.442], [5.932, 5.798, 10.484], [9.384, 10.019, 6.487], [2.674, 8.983, 6.04], [4.204, 9.258, 6.618], [2.622, 1.268, 6.51], [8.585, 3.684, 6.524], [8.774, 4.814, 7.704], [2.877, 6.382, 7.429], [2.38, 0.427, 9.601], [6.706, 0.15, 6.291], [2.934, 7.616, 5.158], [1.292, 8.655, 6.872], [2.932, 1.796, 10.306], [8.154, 0.487, 7.018], [1.854, 2.555, 5.932], [3.414, 9.664, 9.618], [2.908, 3.395, 14.65], [6.558, 9.788, 12.976], [7.499, 3.741, 9.886], [9.471, 7.399, 7.09], [3.394, 3.357, 10.454], [7.084, 4.106, 5.933], [5.856, 8.322, 10.006], [1.847, 9.275, 15.457], [5.391, 0.229, 10.957], [9.332, 6.586, 14.048], [10.009, 3.853, 5.677], [5.543, 4.683, 8.08], [1.866, 10.871, 15.153], [0.292, 8.076, 11.447], [6.889, 7.127, 10.413], [5.01, 3.424, 10.422], [3.24, 7.88, 13.15], [2.164, 1.002, 8.07], [7.887, 6.606, 13.312], [2.068, 5.464, 8.493], [0.157, 10.267, 13.132], [2.947, 4.395, 9.321], [4.692, 1.322, 13.183], [8.352, 6.4, 7.722], [6.032, 5.204, 6.606], [10.206, 9.215, 8.864], [8.058, 3.619, 23.008], [0.552, 10.479, 22.39], [8.453, 2.067, 20.978], [7.492, 5.617, 17.226], [8.64, 3.757, 19.036], [3.051, 1.938, 17.526], [1.995, 8.88, 22.838], [0.383, 9.08, 16.205], [6.268, 3.575, 18.368], [6.869, 8.882, 19.22], [8.637, 8.963, 24.653], [4.52, 3.96, 21.581], [0.583, 1.884, 24.315], [1.764, 1.843, 22.652], [7.357, 1.992, 19.098], [3.66, 5.936, 21.786], [7.194, 3.733, 16.43], [2.812, 3.661, 22.804], [7.37, 1.7, 22.804], [-0.629, 0.404, 20.6], [-0.274, 9.008, 20.416], [5.494, 5.035, 23.549], [4.514, 10.668, 21.722], [5.165, 9.32, 20.289], [8.449, 7.313, 22.767], [5.896, 8.026, 24.58], [4.62, 6.899, 23.628], [3.05, 0.974, 20.625], [8.563, 10.454, 22.513], [0.188, 3.835, 22.515], [0.664, 8.931, 24.468], [5.514, 2.112, 21.771], [5.422, 9.508, 15.323], [-0.691, 7.206, 24.228], [0.406, 7.095, 22.53], [0.702, 2.136, 20.945], [1.657, 5.54, 18.228], [0.927, 5.46, 20.663], [0.576, 5.31, 24.538], [2.201, 2.206, 19.243], [5.492, 4.62, 15.594], [7.878, 10.094, 15.218], [7.245, 5.398, 19.306], [0.294, 7.079, 18.664], [7.403, 5.523, 22.769], [3.092, 6.999, 18.829], [-0.406, 3.828, 20.45], [0.032, 2.661, 13.121], [-0.472, 7.072, 20.549], [1.706, 5.456, 22.829], [-0.805, 3.668, 24.209], [7.952, 1.65, 17.195], [7.066, 8.822, 23.175], [8.579, 1.702, 24.496], [4.156, 7.453, 20.513], [8.754, 5.408, 20.988], [6.279, 4.756, 20.985], [6.062, 10.616, 23.172], [6.345, 0.38, 16.627], [8.599, 5.493, 24.549], [6.861, 8.799, 17.32], [4.08, 8.671, 22.391], [6.108, 7.265, 22.099], [8.118, 10.436, 19.619], [2.625, 7.046, 23.89], [2.991, 0.303, 23.076], [2.229, 8.336, 20.899], [5.917, 0.629, 18.525], [3.929, 3.261, 16.31], [0.539, 0.753, 18.95], [3.443, 3.636, 20.014], [-0.629, 10.552, 24.102], [5.676, 2.138, 15.956], [8.236, 7.352, 19.441], [7.668, 7.319, 11.83], [9.19, 7.329, 16.539], [5.721, 6.929, 19.187], [1.699, 9.164, 18.615], [2.881, 3.732, 11.914], [9.604, 3.374, 10.874], [0.882, 3.731, 18.793], [4.941, 4.502, 13.147], [4.794, 6.997, 16.576], [-0.679, 1.032, 15.083], [8.876, 3.497, 15.387], [0.456, 4.75, 14.265], [2.265, 1.452, 13.014], [0.64, 5.725, 16.511], [2.015, 8.334, 14.111], [7.25, 5.15, 13.197], [3.273, 4.95, 17.146], [7.086, 7.604, 14.432]]}, "run_times": ["melt and quench of 2 cells with the learned potential PET-MAD, 64 runs (164 atoms): 2,915 to 5,634 s each on 4 vCPUs (AMD EPYC, Intel Xeon).", "r²SCAN relaxation, 128 runs (164 atoms): 361 to 2,056 s each on 16 vCPUs (AMD EPYC, Intel Xeon).", "HSE06 single point, 4 runs (164 atoms): 862 to 1,192 s each on 16 vCPUs (AMD EPYC)."]}